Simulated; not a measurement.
{"formula": "ZnGaAsS", "space_group": "R3m", "property": "point defect", "of": {"defect": "Al on Zn's site"}, "method": {"name": "r²SCAN supercell at one k-point, searched from several starting structures in PBEsol, corrected for its size, and set against HSE06's band edges", "program": "VASP 6.6.1, with our DFT code for the band edges and the permittivity, and pydefect 0.10.1 for the correction"}, "notes": ["Charges from +1 to −1 were calculated, in a supercell of 48 atoms whose images lie 10.4 Å apart. There, at one mean-value k-point, away from Γ, VASP relaxed eleven defect structures with PBEsol, and then, with r²SCAN, the best at each charge that the defect held. A relaxation stops, often at its first step in the second functional, once it is predicted to gain under 4 meV more in the first or 8 meV in the second, and that gain is counted. One that runs out of steps may have up to 50 meV left. The size correction (after Kumagai and Oba) uses a static permittivity of 10.7 to 11.1 by axis.", "Only the nearest neighbours are listed, so longer bonds may be left out.", "The remaining notes are on the crystal's structure and ground state.", "The gap in r²SCAN is typically 20 to 30% too narrow, by our tests."], "caution": "Some of these results are doubtful; see the notes after them.", "structure": {"cell": {"a": 3.922, "c": 19.163}, "sites": [["Zn", "3a", 0, 0, 0], ["Ga", "3a", 0, 0, 0.4974], ["As", "3a", 0, 0, 0.8732], ["S", "3a", 0, 0, 0.3748]], "relaxed_in": "r²SCAN", "starting_structure": "a calculated one, made by putting other elements into a structure from the Materials Project or the Crystallography Open Database and relaxing it with the learned potential PET-OMat"}, "values": {"host_band_gap_eV": 1.92, "stable_charges": [1, 0], "transition_levels": [{"charges": "+1/0", "above_valence_band_eV": 1.9, "below_conduction_band_eV": 0.02, "kind": "shallow donor"}], "formation_energy_with_fermi_level_at_valence_band_top_eV": {"+1": -0.56, "0": 1.34, "-1": 3.95}, "formation_energy_with_fermi_level_in_mid_gap_eV": 0.4, "growth_for_these_energies": {"favours_the_defect": "most", "chemical_potentials_from_elements_at_0_K_eV": {"Al": -0.34, "Zn": -0.04}, "in_equilibrium_with": ["the phases into which the crystal would decompose, in its place", "elemental Ga", "solid GaAs from the Materials Project", "solid ZnS from the Materials Project", "solid AlAs from the Materials Project", "solid ZnAl₂S₄ from the Materials Project"]}}, "ground_state": {"method": "r²SCAN", "program": "our DFT code", "energy_above_hull_meV_per_atom": 40, "magnetic_order": "none"}, "notes_on_the_results": {"notes": ["Aligned by the mean electrostatic potential, HSE06's valence-band top lies 0.21 eV below r²SCAN's, and its conduction-band bottom 0.23 eV above r²SCAN's, whose gap is 1.48 eV with the supercell's settings. Unless it is said below, a deep level stays put while those edges move, so its depth changes by that edge's shift.", "The level (+1/0) is shallow: no deeper state of its electron was found by a search that began in PBEsol, and a hydrogen-like model with a calculated band mass of 0.15 free-electron masses binds it by roughly 0.016 eV. No negative state was found to be stable in the gap (though the crossing (+1/−1) lies only 0.34 eV inside the conduction band).", "At a charge of +1, it has 3 S at 2.32 Å and 1 As at 2.44 Å, where Zn had 3 S at 2.40 Å and 1 As at 2.43 Å.", "At a charge of −1 it or the atoms near it can rearrange, but the best such structure that was found misses being stable by 0.69 eV where it comes nearest: it has 3 S at 2.51 to 2.57 Å and 1 As at 2.78 Å, where Zn had 3 S at 2.40 Å and 1 As at 2.43 Å, and lies 0.7 Å off the site.", "These energies put the crystal 40 meV per atom above its competing phases of other formulas, so it is taken as level with them, which narrows the chemical potentials' range or fixes them.", "With the Fermi level less than 0.56 eV above the valence-band top its energy is below zero, so it would form until it had pushed the Fermi level back."], "on_the_method": {"known_error": "Twenty donors' levels were 0.15 eV from measured ones on average, but the seven deeper than 0.1 eV were 0.4 off and the worst 1.4; formation energies were 0.5 eV off for Schottky and Frenkel pairs, nearly all in halides, and a like calculation of neutral oxygen vacancies was 0.8 eV off."}}, "run_times": {"this_property": ["Our DFT code, r²SCAN single point (4 atoms, 108 k-points): 7 s on 4 vCPUs (Intel Xeon).", "Our DFT code, HSE06 single point with band energies (4 atoms, 196 k-points, bands at 1 k-point): 32 s on 16 vCPUs (AMD EPYC).", "Our DFT code, r²SCAN single point with band energies (4 atoms, 256 k-points, bands at 4 k-points): 6 s on 4 vCPUs (AMD EPYC).", "Our DFT code, r²SCAN DFPT Γ-point phonons, permittivity and Born charges with their ground state (4 atoms, 256 k-points, 864-point k-mesh for the density and further k-points of its own for the field's response): 91 s on 4 vCPUs (AMD EPYC).", "pydefect, finite-size charge corrections, 13 runs: 2 to 3 s each on 4 vCPUs (AMD EPYC), summing to 31 s.", "Its runs, timed or not, include those on the perfect crystal, and any on an element, but not those behind its hull of competing phases."]}}